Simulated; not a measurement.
{"formula": "Ac2ONF", "space_group": "P3m1", "property": "Bader charges", "method": {"name": "r²SCAN, with Bader's analysis of the density", "program": "our DFT code", "known_error": "In our tests on over 100 crystals, our DFT code's and VASP's mean charges of an element differed by 0.01 e in the median, and by about 0.3 e at most, in perchlorates, where our DFT code's match a calculation with all the electrons."}, "notes": ["Sites are numbered by element in the order of the structure's list, and are given only where an element's atoms differ by 0.05 e or more.", "A Bader charge is not an oxidation state: in a salt it's usually smaller, and in an alloy it also counts how the atoms share the space.", "Our own script averages the atoms' charges, and gives any maximum of the density on a bond between two like atoms of a non-metal or metalloid to those atoms.", "The values leave out spin–orbit coupling.", "The remaining notes are on the crystal's structure and ground state.", "The gap in r²SCAN is typically 20 to 30% too narrow, by our tests.", "With spin–orbit coupling a gap in r²SCAN is usually too narrow, so it needn't be nearer the real one than the gap without."], "structure": {"cell": {"a": 4.241, "c": 6.146}, "sites": [["Ac", "1a", 0, 0, 0], ["Ac", "1b", "1/3", "2/3", 0.4825], ["O", "1a", 0, 0, 0.4168], ["N", "1b", "1/3", "2/3", 0.0893], ["F", "1c", "2/3", "1/3", 0.7134]], "relaxed_in": "r²SCAN", "starting_structure": "a calculated one from the Alexandria database"}, "values": {"mean_charges_e": {"Ac": 2.11, "O": -1.46, "N": -1.88, "F": -0.89}, "charges_of_unlike_sites_e": {"Ac1": 2.07, "Ac2": 2.16}, "mean_basin_volumes_Å3": {"Ac": 23.4, "O": 15.3, "N": 19.2, "F": 14.3}}, "ground_state": {"method": "r²SCAN", "program": "our DFT code", "energy_above_hull_meV_per_atom": 16, "magnetic_order": "none"}, "run_times": {"this_property": ["Our DFT code, r²SCAN single point with Bader charges (5 atoms, 450 k-points): 21 s on 4 vCPUs (Intel Xeon)."]}}